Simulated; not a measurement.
{"formula": "Hg", "space_group": "Cmmm", "property": "plasma frequency and Fermi velocity", "method": {"name": "r²SCAN", "program": "The DFT code and BoltzTraP2 26.3.1", "known_error": "In our tests on 28 metals, its plasma frequencies missed the measured ones by 13% in the median and were mostly too high, most of all in the magnets Fe and FeSn, at 1.7 and 2.6 times the measured."}, "notes": ["BoltzTraP2 interpolated the bands from 1957 irreducible k-points. The sums over the Fermi surface are at 300 K, without spin–orbit coupling. The plasma frequency is Drude's, unscreened. All electrons are taken to have one mean free path λ, which isn't calculated. Correlations that make electrons heavier are left out."], "values": {"plasma_frequency_eV": 7.37, "rms_fermi_velocity_1e5_m_per_s": 14.1, "resistivity_times_mean_free_path_1e-16_ohm_m2": 13.0, "lowest_plasma_frequency_eV": 6.96, "highest_plasma_frequency_eV": 8.08, "resistivity_times_mean_free_path_along_best_axis_1e-16_ohm_m2": 10.8, "resistivity_times_mean_free_path_along_worst_axis_1e-16_ohm_m2": 14.7}, "structure": {"cell": {"a": 3.214, "b": 5.521, "c": 2.971}, "sites": [["Hg", "2a", 0, 0, 0]], "relaxed_in": "r²SCAN", "starting_structure": "a calculated one from the Materials Project"}, "ground_state": {"method": "r²SCAN", "program": "dft", "energy_above_hull_meV_per_atom": 0, "magnetic_order": "none"}, "notes_on_the_results": {"notes": ["The plasma frequency is 8.08 eV along c, 7.01 along b and 6.96 along a, with a root mean square of 7.37. On their own k-mesh, these sums have 0.27 states per eV and atom at the Fermi level.", "The resistivity times λ is 10.8 × 10⁻¹⁶ Ω m² along c, 14.4 along b and 14.7 along a, with a harmonic mean of 13.0.", "The remaining notes are on the crystal's structure and ground state.", "The crystal's structure is within 0.1 Å of space group P6/mmm.", "The crystal's relaxation began in space group P2_1/c with 6 atoms in the primitive cell, and ended within 0.03 Å of the higher symmetry of space group Cmmm.", "The crystal's relaxation began from a learned potential's guess, far from the starting structure, from which it couldn't be completed."]}, "run_times": {"this_property": ["r²SCAN single point with band energies, 3 runs (1 atom, 1,680 k-points): from 6 s (bands at 320 k-points) to 13 s (bands at 1,957 k-points) on 4 vCPUs (AMD EPYC), summing to 29 s.", "BoltzTraP2, band interpolation and Boltzmann transport, 2 runs (1 atom, 2 bands): 6 s (719 irreducible k-points) and 16 s (1,957 irreducible k-points) on 4 vCPUs (AMD EPYC).", "Together these used 3.4 vCPU-minutes."]}}